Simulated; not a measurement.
{"formula": "Gd2NCl3", "space_group": "Pbcn", "property": "magnetic ordering temperature, exchange couplings and magnons", "method": {"name": "r²SCAN fit to collinear orders' energies, with a classical Monte Carlo", "program": "The DFT code and UppASD 6.0.2", "known_error": "Our tests had too few crystals with such spins to give its error."}, "notes": ["These values belong to the calculated collinear order, which may well not be the real one, and another order would have others.", "The couplings are from the energies of collinear orders, with the relaxed crystal held. 19 runs were made, in cells of up to 48 atoms. The k-meshes have 8 to 18 points.", "The Curie–Weiss temperature is much rougher than an ordering temperature, and can have the wrong sign where couplings compete.", "A coupling's neighbours are the number of such pairs that an atom of its first site has, on average.", "With the same couplings, quantum spins S would have mean-field and Curie–Weiss temperatures (S + 1)/S times as large as these classical ones.", "The model leaves out the spins' dipolar energy, which matters where they order at a few kelvin.", "The remaining notes are on the crystal's structure and ground state.", "The gap of a halide in r²SCAN is typically 25 to 35% too narrow, by our tests.", "r²SCAN can choose the wrong magnetic order, or give one to a crystal that really has none."], "caution": "Some of these results are doubtful; see the notes after them.", "structure": {"cell": {"a": 13.065, "b": 6.738, "c": 6.144}, "sites": [["Gd", "8d", 0.0916, 0.1731, 0.0069], ["N", "4c", 0, 0.9905, 0.25], ["Cl", "4c", 0, 0.4992, 0.25], ["Cl", "8d", 0.2198, 0.1382, 0.3928]], "relaxed_in": "r²SCAN", "starting_structure": "a calculated one from the Materials Project"}, "values": {"neel_temperature_K": 2.8, "mean_field_temperature_K": 7.9, "curie_weiss_temperature_K": -5.7, "model_keeps_the_order": true, "magnon_bandwidth_meV": 0.69, "fastest_magnon_speed_km_per_s": 0.27, "mean_spins_with_what_they_induce_μB": {"Gd": 7.0}, "chief_couplings": [{"pair": "Gd–Gd", "distance_Å": 3.34, "neighbours": 1, "spins": "parallel", "J_meV": -0.11}, {"pair": "Gd–Gd", "distance_Å": 3.83, "neighbours": 1, "spins": "opposed", "J_meV": -0.62}, {"pair": "Gd–Gd", "distance_Å": 3.86, "neighbours": 2, "spins": "opposed", "J_meV": -0.51}, {"pair": "Gd–Gd", "distance_Å": 3.96, "neighbours": 1, "spins": "opposed", "J_meV": -0.4}, {"pair": "Gd–Gd", "distance_Å": 5.01, "neighbours": 1, "spins": "parallel", "J_meV": 0.26}, {"pair": "Gd–Gd", "distance_Å": 5.26, "neighbours": 2, "spins": "opposed", "J_meV": 0.06}, {"pair": "Gd–Gd", "distance_Å": 5.34, "neighbours": 2, "spins": "parallel", "J_meV": 0.05}, {"pair": "Gd–Gd", "distance_Å": 5.37, "neighbours": 2, "spins": "opposed", "J_meV": 0.07}, {"pair": "Gd–Gd", "distance_Å": 6.61, "neighbours": 2, "spins": "parallel", "J_meV": 0.01}]}, "ground_state": {"method": "r²SCAN", "program": "dft", "energy_above_hull_meV_per_atom": 0, "magnetic_order": "antiferromagnetic"}, "notes_on_the_results": {"notes": ["They are fitted to E = −Σ J e·e over pairs of unit vectors, so a positive J favours parallel spins. There are 12 couplings, out to 6.9 Å, which take in those of longer bonds. Of the couplings, 3 are too small to tell from none, and taken as none. The fit misses the energies by 0.02 meV per spin, where those energies span 2.3 meV per spin.", "All of one atom's couplings add up to: Gd +2.04 meV. In such a sum each counts as positive where it favours this order. In the model, parallel spins lie 1.8 meV per spin above this order, with the structure held.", "This order isn't quite stable in the model, but cooling it in UppASD finds nothing that is lower by a thousandth of its energy.", "In one direction its order has next to no stiffness, since its layers or chains are hardly coupled or since couplings cancel, and a lone layer or chain of such spins never quite orders. So the Monte Carlo's figure is only an estimate: the temperature at which the order spreads across the finite sample that was simulated, or across one of its layers. Whether and where the real crystal orders would depend on its anisotropy and on quantum fluctuations, which are left out.", "The magnons are from linear spin-wave theory without anisotropy. The lowest branch's long waves travel at up to 0.23 km/s. Another branch, with little or no gap, reaches 0.27 km/s, by the same theory in our own scripts. The second is taken as the magnons' speed."]}, "run_times": {"this_property": ["r²SCAN single point, 8 runs (24 atoms, 18 k-points, spin-polarised): 32 to 49 s each on 4 vCPUs (AMD EPYC), summing to 5.2 min.", "r²SCAN single point, 11 runs (48 atoms, 8 k-points, spin-polarised): 18 to 25 s each on 16 vCPUs (AMD EPYC), summing to 3.9 min.", "UppASD, classical Heisenberg Monte Carlo temperature scan with the model's ground state and spin waves (8 spins and 56 couplings per cell, supercells of some thousands of spins): 86 s on 16 vCPUs (AMD EPYC).", "Together these used 1.8 vCPU-hours."]}}